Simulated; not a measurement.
{"formula": "ZrTiPd2Cu2Al2", "space_group": "P-4m2", "property": "relaxed structure and formation energy", "method": {"name": "r²SCAN", "program": "dft", "known_error": "On alloys and other crystals with few anions or none in our tests, it missed measured formation enthalpies by 0.05 eV per atom and volumes by 1.5% on average. Its competing phases and elements may have used any of our builds. Put on one zero, their energies agreed within 0.13 meV per atom in nine of ten, but about one magnetic run in fifty ended in another state."}, "notes": ["A learned potential took the relaxation's first steps, and DFT finished it. No distortion of lower symmetry was looked for, except any that an order of spins or orbitals brings, so the crystal may be unstable against one.", "The hull is built from a list of measured and predicted phases of these elements, in the same method. Most of those were relaxed by a learned potential and then loosely by DFT, which in a few left the potential's cell as it was.", "In our tests the cohesive energies of 22 transition metals missed by 0.4 eV per atom on average, and a compound carries its elements' errors in proportion.", "The states at the Fermi level are averaged over about 0.1 eV.", "A label such as Al1 counts that element's sites, in the structure's order.", "Our list of phases has no other structure of this formula, so none was compared."], "values": {"formation_energy_eV_per_atom": -0.59, "energy_above_hull_meV_per_atom": 13, "cohesive_energy_eV_per_atom": 4.78, "band_gap_eV": 0.0, "states_at_fermi_level_per_eV_per_atom": 0.43, "unenhanced_sommerfeld_coefficient_mJ_per_K2_per_mol_of_atoms": 1.01, "density_g_per_cm3": 7.36, "volume_Å3_per_atom": 15.03, "magnetic_order": "none", "dimensions_of_bonding": 3, "is_polar": false, "nearest_neighbours_Å": {"Cu–Al": 2.63, "Ti–Cu": 2.63, "Pd–Al": 2.64, "Ti–Pd": 2.64, "Zr–Pd": 2.75}, "neighbours": {"Zr": "4 Pd at 2.75 Å, 4 Cu at 2.76 Å and 6 Al (4 at 3.09 and 2 at 3.15 Å)", "Ti": "4 Cu at 2.63 Å, 4 Pd at 2.64 Å and 6 Al (4 at 3.09 and 2 at 3.15 Å)", "Pd": "2 Ti at 2.64 Å, 4 Al (2 at 2.64 and 2 at 2.75 Å), 2 Zr at 2.75 Å and 5 Cu (1 at 2.94 and 4 at 3.09 Å)", "Cu": "2 Ti at 2.63 Å, 4 Al (2 at 2.63 and 2 at 2.76 Å), 2 Zr at 2.76 Å and 5 Pd (1 at 2.94 and 4 at 3.09 Å)", "Al1": "4 Pd at 2.75 Å, 4 Cu at 2.76 Å, 4 Zr at 3.09 Å and 2 Ti at 3.15 Å", "Al2": "4 Cu at 2.63 Å, 4 Pd at 2.64 Å, 4 Ti at 3.09 Å and 2 Zr at 3.15 Å"}, "lowest_mixture_of_other_formulas": [{"formula": "TiPdCuAl", "space_group": "F-43m", "share_of_atoms": 0.5, "formation_energy_eV_per_atom": -0.569, "structure_is_from": "OQMD"}, {"formula": "Zr3PdCu2Al3", "space_group": "P-62m", "share_of_atoms": 0.188, "formation_energy_eV_per_atom": -0.611, "structure_is_from": "OQMD"}, {"formula": "Zr6Pd16Al7", "space_group": "Fm-3m", "share_of_atoms": 0.173, "formation_energy_eV_per_atom": -0.877, "structure_is_by_analogy": true}, {"formula": "Zr6Cu16Al7", "space_group": "Fm-3m", "share_of_atoms": 0.086, "formation_energy_eV_per_atom": -0.39, "structure_is_from": "the Materials Project"}, {"formula": "ZrPdCu4", "space_group": "F-43m", "share_of_atoms": 0.054, "formation_energy_eV_per_atom": -0.342, "structure_is_from": "OQMD"}], "energy_above_that_mixture_meV_per_atom": 13}, "structure": {"cell": {"a": 4.37, "c": 6.295}, "sites": [["Zr", "1a", 0, 0, 0], ["Ti", "1c", 0.5, 0.5, 0.5], ["Pd", "2g", 0, 0.5, 0.2649], ["Cu", "2g", 0, 0.5, 0.7313], ["Al", "1b", 0.5, 0.5, 0], ["Al", "1d", 0, 0, 0.5]], "relaxed_in": "r²SCAN", "before_relaxation": {"source": "a calculated one from the Open Quantum Materials Database", "space_group": "P-4m2", "cell": {"a": 4.412, "c": 6.274}, "sites": [["Zr", "1a", 0, 0, 0], ["Ti", "1c", 0.5, 0.5, 0.5], ["Pd", "2g", 0, 0.5, 0.2667], ["Cu", "2g", 0, 0.5, 0.7359], ["Al", "1b", 0.5, 0.5, 0], ["Al", "1d", 0, 0, 0.5]]}}, "notes_on_the_results": {"notes": ["The formation energy is relative to ω-Zr (lower in r²SCAN than its usual form), ω-Ti (lower in r²SCAN than its usual form), fcc Pd (ferromagnetic in r²SCAN, unlike the real metal; the moments lower that metal by about 10 meV per Pd atom), fcc Cu and fcc Al.", "No lower state came from starting with parallel or opposed spins."]}, "run_times": {"relaxation_and_ground_state": ["The learned potential PET-MAD, first guess at the structure, which DFT may not use (8 atoms): 14 s on 4 vCPUs (AMD EPYC).", "r²SCAN single point, 9 runs: from 7 s (8 atoms, 256 k-points, light settings) to 33 s (16 atoms, 128 k-points, spin-polarised, light settings) on 4 vCPUs, summing to 2.9 min.", "r²SCAN single point (16 atoms, 128 k-points, spin-polarised, light settings): 15 s on 16 vCPUs (AMD EPYC).", "r²SCAN relaxation (8 atoms, 288 k-points, 4 steps): 18 s on 4 vCPUs (Intel Xeon).", "r²SCAN relaxation (8 atoms, 720 k-points, 4 steps): 12 s on 16 vCPUs (AMD EPYC).", "r²SCAN single point with band energies (8 atoms, 392 k-points, bands at 186 k-points): 25 s on 4 vCPUs (AMD EPYC).", "Together these used 23 vCPU-minutes."]}}